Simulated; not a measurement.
{"formula": "CuHg2GaS4", "space_group": "I-4", "property": "surface energy and band edges", "of": {"face": "(1 1 0)", "termination": "half a plane of CuHg, with S at 0.17 Å beneath it as cut"}, "method": {"name": "r²SCAN on a slab, with HSE06 for the band edges that are marked so", "program": "dft", "known_error": "In our tests on ten faces, ionisation energies were on average 0.4 eV off in HSE06 and 0.8 in r²SCAN, and up to 1.1 and 1.7 too low (MgO), and seven faces' affinities 0.3 and 0.4 eV off on average, and up to 0.9 and 1.2; the surface energy is untested."}, "notes": ["Those differ slightly, which adds to the error of any difference between the runs, and can by itself fail a check.", "The cut leaves half of one plane on each side, and a face that ends in a whole plane can have very different values.", "The cut breaks 9.1 Hg–S (2.57 to 2.58 Å) and 4.6 Cu–S (2.29 Å) bonds per nm², for the two new faces together.", "The slab is bare and stoichiometric. A learned potential (PET-OMat) chose its cut and starting positions, from which r²SCAN relaxed it, with its middle held. A reconstruction may have been missed.", "The values leave out spin–orbit coupling.", "The remaining notes are on the crystal's structure and ground state.", "r²SCAN puts Cu's and Ag's filled d levels too high, so such a compound's gap is typically 0.6 to 1.1 eV too narrow, and can close."], "caution": "Some of these results are doubtful; see the notes after them.", "structure": {"cell": {"a": 5.661, "c": 10.972}, "sites": [["Cu", "2a", 0, 0, 0], ["Hg", "2b", 0, 0, 0.5], ["Hg", "2c", 0, 0.5, 0.25], ["Ga", "2d", 0, 0.5, 0.75], ["S", "8g", 0.2075, 0.2506, 0.8758]], "relaxed_in": "r²SCAN", "starting_structure": "a calculated one from the Alexandria database", "slab": {"atoms": 80, "thickness_A": 20.0, "surface_cell": {"a": 8.01, "b": 10.97, "gamma": 90.0}}}, "values": {"surface_energy_J_per_m2": 0.52, "ionisation_energy_eV": 5.99, "electron_affinity_eV": 5.81, "ionisation_energy_hse06_eV": 6.59, "electron_affinity_hse06_eV": 5.61, "gap_at_face_eV": 0.18, "tensile_surface_stress_averaged_over_directions_N_per_m": 0.1, "outer_atoms_move_out_from_slab_middle_A": {"Cu": -0.78, "Hg": -0.76}}, "ground_state": {"method": "r²SCAN", "program": "dft", "energy_above_hull_meV_per_atom": 17, "magnetic_order": "none"}, "notes_on_the_results": {"notes": ["Relaxing moves Hg atoms by up to 1.1 Å, so the values are of a face that has rearranged, and may no longer end as it was cut.", "Another cut of this face, which the learned potential puts about as low or lower, wasn't calculated to the end or failed a check."]}, "run_times": {"this_property": ["The learned potential PET-OMat, first guess at the structure, which DFT may not use (8 atoms): 16 s on 4 vCPUs (AMD EPYC).", "The learned potential PET-OMat, screening and relaxations of candidate slabs, 3 runs (at most 128 atoms): from 44 s (1 face) to 3.9 min (14 faces) on 16 vCPUs, summing to 5.8 min.", "r²SCAN single point, 22 runs: from 18 s (16 atoms, 105 k-points) to 5.3 min (64 atoms, 48 k-points, cell with vacuum) on 16 vCPUs (AMD EPYC), summing to 44 min.", "r²SCAN single point, 4 runs: from 19 s (8 atoms, 225 k-points) to 61 s (16 atoms, 105 k-points) on 4 vCPUs (AMD EPYC), summing to 2.7 min.", "r²SCAN relaxation in a fixed cell, 10 runs (cell with vacuum): from 54 s (48 atoms, 8 k-points, 5 steps) to 5.0 min (64 atoms, 24 k-points, 7 steps) on 16 vCPUs (AMD EPYC), summing to 22 min.", "r²SCAN single point with band energies, 2 runs (cell with vacuum): 3.5 min (80 atoms, 12 k-points, bands at 14 k-points) and 3.7 min (72 atoms, 10 k-points, bands at 22 k-points) on 16 vCPUs (AMD EPYC).", "r²SCAN single point with band energies (8 atoms, 5×5×5 k-mesh, bands at 1 k-point): 10 s on 4 vCPUs (AMD EPYC).", "HSE06 single point (8 atoms, 5×5×5 k-mesh): 17 s on 16 vCPUs (AMD EPYC).", "HSE06 single point, 4 runs: from 44 s (8 atoms, 5×5×5 k-mesh) to 55 min (48 atoms, 6 k-points, cell with vacuum) on 16 vCPUs (AMD EPYC), summing to 2.5 h.", "HSE06 single point with band energies (8 atoms, 5×5×5 k-mesh, bands at 3 k-points): 38 s on 16 vCPUs (AMD EPYC).", "Together these used 62 vCPU-hours.", "These runs were for 5 cuts of its faces together."]}}